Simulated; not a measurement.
{"formula": "PbHfO3", "space_group": "Pm-3m", "property": "orbital make-up of the electronic states", "method": {"name": "r²SCAN, with Löwdin's projections of the states", "program": "our DFT code", "known_error": "In our tests on 61 crystals, our DFT code and VASP agreed within 0.05 eV on a centre and 1 point on a share nine times in ten, but another choice of orbitals often changes a share by 10 to 60% of itself, and typically moves a centre by 0.1 eV, or by 0.3 for an early metal's d and 0.7 for a metal's p."}, "notes": ["Our DFT code projects the states on free atoms' orbitals, made orthogonal by Löwdin's method, and our own script averages over energy, so counts and shares are approximate.", "A shell's centre is the mean energy of the middle 80% of its filled states, over all its element's atoms, and its marks are the means around their 10% and 90% points. Its count includes its share of the bonds, so a formally empty shell has one too.", "What a shell has below the lowest energy that is counted, as in the 2s bands of N, O and F, is left out, so its count can be short.", "Energies are from the valence-band top, and states are counted down to −12 eV, or −17 for Pb 6s. A shell may have gaps between its marks, so its centre is a mean and needn't be a level. Weight in a distant band can pull a mark far out, and the centre too.", "The shares of the highest filled and the lowest empty state are means over any states that are degenerate with them. Those within 0.3 eV can differ, since a flatter band nearby can outweigh that state.", "The rest of the states lies in shells that aren't named, such as most elements' outer s, or in no orbital, as between the atoms. Most metals' empty p shells aren't projected on, so their neighbours' counts and shares take in part of that weight.", "These states are calculated without spin–orbit coupling, which would split Hf 5d and Pb 6p.", "The remaining notes are on the crystal's structure and ground state.", "A real form can lie above another if it is made at high pressure or temperature. DFT can also misrank two forms, as r²SCAN puts rutile above anatase, and hcp Co above bcc.", "The gap in r²SCAN is typically 20 to 30% too narrow, by our tests.", "With spin–orbit coupling a gap in r²SCAN is usually too narrow, so it needn't be nearer the real one than the gap without."], "caution": "The crystal's structure or ground state is in some doubt; see the notes after the results.", "values": {"filled_shells": {"Pb 6s": {"electrons_per_atom": 1.9, "centre_eV": -5.95, "lower_mark_eV": -7.1, "upper_mark_eV": -1.2}, "Pb 6p": {"electrons_per_atom": 0.8, "centre_eV": -2.78, "lower_mark_eV": -4.2, "upper_mark_eV": -1.1}, "Hf 5d": {"electrons_per_atom": 1.7, "centre_eV": -3.12, "lower_mark_eV": -5.7, "upper_mark_eV": -1.5}, "O 2p": {"electrons_per_atom": 5.0, "centre_eV": -1.87, "lower_mark_eV": -3.9, "upper_mark_eV": -0.5}}, "shares_within_0.3_eV_of_the_valence_band_top_percent": {"O 2p": 96, "Pb 6s": 2, "the rest": 1}, "shares_within_0.3_eV_of_the_conduction_band_bottom_percent": {"Pb 6p": 77, "O 2p": 6, "Hf 5d": 3, "the rest": 15}, "shares_of_the_highest_filled_state_percent": {"O 2p": 81, "Pb 6s": 18, "the rest": 1}, "shares_of_the_lowest_empty_state_percent": {"Pb 6p": 79, "Hf 5d": 3, "O 2p": 2, "the rest": 16}}, "structure": {"cell": {"a": 4.132}, "sites": [["Pb", "1a", 0, 0, 0], ["Hf", "1b", 0.5, 0.5, 0.5], ["O", "3c", 0, 0.5, 0.5]], "relaxed_in": "r²SCAN", "starting_structure": "a calculated one from the Materials Project"}, "ground_state": {"method": "r²SCAN", "program": "our DFT code", "energy_above_hull_meV_per_atom": 61, "magnetic_order": "none"}, "notes_on_the_results": {"notes": ["The remaining notes are on the crystal's structure and ground state.", "Another structure of this formula, one from the Materials Project in space group Pbam, lies 42 meV per atom below the crystal."]}, "run_times": {"this_property": ["Our DFT code, r²SCAN single point with density of states (5 atoms, 6×6×6 k-mesh, 14×14×14 k-mesh for the density of states): 8 s on 4 vCPUs (AMD EPYC)."]}}